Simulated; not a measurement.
{"formula": "LuPO4", "space_group": "I4_1/amd", "property": "the elastic constants, and the bulk, shear and Young's moduli", "method": {"name": "small strains, starting from the crystal as relaxed in r²SCAN", "program": "our DFT code", "run_in": "r²SCAN", "as_run": ["Our DFT code strained the relaxed crystal, in r²SCAN."], "in_general": "The cell is strained slightly along each independent direction, its atoms are relaxed, and the elastic constants are read from the stresses, in the ground state's own method and magnetic order. The moduli are Hill's means for a dense polycrystal at 0 K. They say how a perfect crystal gives at first, and nothing of when it yields or breaks. Our DFT code, VASP or ABINIT gives the forces and stresses, and our own scripts fit the constants to them. Outside our DFT code they also relax the atoms, and they correct VASP's stress for its cutoff."}, "notes": ["Our DFT code strained the relaxed crystal, in r²SCAN."], "caution": "Some of these results are doubtful; see the notes after them.", "structure": {"origin_choice": 2, "cell": {"a": 6.796, "c": 5.955}, "sites": [["Lu", "4a", 0, 0.75, 0.125], ["P", "4b", 0, 0.25, 0.375], ["O", "16h", 0, 0.0733, 0.213]], "relaxed_in": "r²SCAN", "starting_structure": "a measured one from the Crystallography Open Database"}, "values": {"bulk_modulus_in_GPa": 162, "shear_modulus_in_GPa": 76, "Young's_modulus_in_GPa": 197}, "notes_on_the_results": {"notes": ["Elastic constants in GPa (atoms relaxed under strains of about 1%, x along a and y in the plane of a and b): C₁₁ = 304, C₁₂ = 33.3, C₁₃ = 108, C₃₃ = 397, C₄₄ = 86.6, C₆₆ = 24.0.", "A polycrystal, by Hill's mean: bulk modulus 162 GPa, shear modulus 75.7 GPa, Young's modulus 197 GPa, Poisson's ratio 0.30. The crystal is so anisotropic that the mean is only a rough guide, since Reuss's and Voigt's bounds put the shear modulus between 61.5 and 89.8 GPa."]}, "run_times": {"this_calculation": ["Our DFT code, r²SCAN relaxation in a fixed cell for the elastic constants, 2 runs (12 atoms, 5×5×5 k-mesh, 5 steps): 12 to 16 s each on 16 vCPUs (AMD EPYC).", "Our DFT code, r²SCAN relaxation in a fixed cell for the elastic constants, 2 runs (12 atoms, 5×5×5 k-mesh, 4 steps): 21 to 22 s each on 4 vCPUs (AMD EPYC).", "Together these used 10 vCPU-minutes."]}}